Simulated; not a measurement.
{"title": "On GaF₃(01-12) at its fivefold site, one Ga atom takes 1 en", "sort": "ligand addition", "process": "A model of a step in thermal atomic layer etching. Materials and reagents are varied systematically, so this pair needn't be a known or workable etch.", "surface": "GaF₃(01-12) at its fivefold site. The reacting atom is one of the top Ga atoms, chosen for its low coordination. It starts with 5 F as neighbours, of which no F is terminal.", "notation": "Each energy is that of its equation's right side less the left, so it's negative where energy is released. What isn't in square brackets is a gas. en is ethylenediamine.", "series": [{"series": "On fluorides and fluorinated surfaces, a metal atom takes 1 en", "what_changes": "the surface", "here": "GaF₃(01-12) at its fivefold site"}, {"series": "On GaF₃(01-12) at its fivefold site, one Ga atom takes 1 of a neutral base", "what_changes": "the ligand", "here": "en"}], "method": {"slab": "The slab was cut from the crystal, at r²SCAN+rVV10's lattice, as a stoichiometric and nonpolar one whose ending the learned potential PET-MAD chose. Both its sides were relaxed in r²SCAN+rVV10 before its lowest atoms were held. For this record DFT relaxed all but the 56 held atoms of the slab's 192 (Ga₄₈F₁₄₄), in a periodic cell of 14.21 by 14.21 Å at 86° (2.01 nm²) that is 30 Å high.", "dft": "Plane-wave PAW DFT in our DFT code, with a cutoff of 570 eV (around which the plane waves fade out), the Γ point alone, Gaussian smearing of 0.02 eV and a dipole correction. Each gas is one molecule in a box, at the same cutoff. Structures were converged on r²SCAN+rVV10's own forces, to 0.03 eV/Å unless a doubt says otherwise, by our optimiser, in which a learned potential only chooses the next point. Each energy is then a single point with a search for lower electronic states, magnetic ones included. The values in HSE06-D3(BJ), rev-vdW-DF2, RPBE and ωB97M-V are such single points on r²SCAN+rVV10's structures, and not those methods' own minima or saddles. RPBE has no dispersion term, so can put a state that dispersion binds, as it does a large adsorbed molecule, far too high.", "search": "Each changed surface was searched with the potential PET-MAD-S 1.6, learned from r²SCAN without spin, with D3(BJ) added, in 144 to 480 relaxations from random starts, short hot dynamics, ligands placed anew and hops of anions. Only forms in which every ligand is whole and bonded to the reacting atom, and no other metal atom has moved by over 1.6 Å, were counted. Those counts include a deeper search, from new starts and with more moves of anions, for the surface without its Ga atom and 3 F. For the surface with 1 en on its Ga atom, DFT also relaxed a form that was found from another start. The vacancy was also searched without the limit on moves. More starts were then made from these states' forms and their relatives' (with other ligands, or more or fewer, on this slab or a like one), and most were first relaxed and ranked with a second learned potential. Such a start led DFT to the given form of [the surface without its Ga atom and 3 F, with its other metal atoms free to change sites]. This record's counts and times leave out that ranking, and the starts that weren't kept. Molecules' shapes and spins were searched with the learned potential OrbMol-v2. DFT relaxed the lowest one or few of each, and its own lowest is given. A lower form may exist.", "crystal": "The bulk crystal is GaF₃ in the space group R-3c, relaxed in r²SCAN+rVV10, with a 5×5×5 mesh of k-points."}, "known_errors": ["This sort of step hasn't been checked against measurements on surfaces.", "A search with twice the effort and another seed led DFT to a form of one of the changed surfaces over 0.1 eV lower in 11 of 46 repeated cases (by up to 1.33 eV). Those repeats were made without any deeper search. On halides, slabs with 1.5 to 2.1 times the atoms changed 12 cases' energies by 0.076 eV on average (2.1% of their mean size), and by at most 0.22. VASP, on the same structures and where it found the same total moments, changed 26 cases' energies by 0.035 eV on average (1.3% of their mean size), and by at most 0.18. A finer k-mesh changed 24 cases' energies by 0.007 eV on average (0.2% of their mean size), and by at most 0.08.", "With two or more ligands on the atom, one search alone can miss a far lower form. ", "Molecules and crystals passed our check of the changes between like cases, against measured or tabulated enthalpies, which include the vibrations that these energies lack. r²SCAN+rVV10's mean errors, with their shares of the enthalpies' mean size, were 0.17 eV (5%) for 19 sublimations of halides, 0.10 eV (9%) for 13 gaseous dimers and adducts, 0.31 eV (33%) for 9 gas reactions that each exchange two to four F for Cl (half of it from InF₃ alone) and 0.33 eV (35%) for 4 reactions that form gaseous acetylacetonates. In the first two groups its values mostly lie above the enthalpies. On r²SCAN+rVV10's structures the four shares were 4, 8, 50 and 52% in HSE06-D3(BJ); 11, 10, 39 and 46% in rev-vdW-DF2; 43, 42, 41 and 53% in RPBE; 4, 5, 35 and 24% in ωB97M-V.", "Energies are electronic ones, extrapolated to no smearing, with no zero-point, thermal or entropy terms and no spin–orbit coupling. They hold for this slab and coverage, and the slab's size wasn't varied for this case.", "These are differences between minima. No barrier was calculated, nor any decomposition of the ligands, and each gas is the one written molecule, though some would condense or form larger ones."], "values": [{"quantity": "energy to take up the last ligand", "definition": "[the starting surface] + en → [the surface with 1 en on its Ga atom]", "eV": {"r²SCAN+rVV10": -4.13, "HSE06-D3(BJ)": -3.85, "rev-vdW-DF2": -3.71, "RPBE": -2.24, "ωB97M-V": -4.02}, "agreement": "The 4 methods with dispersion agree on the sign, and span 0.42 eV, or 10% of r²SCAN+rVV10's value. RPBE, without dispersion, has the same sign as r²SCAN+rVV10."}, {"quantity": "energy for the atom to leave with its ligands", "definition": "[the surface with 1 en on its Ga atom] → [the surface without its Ga atom and 3 F] + GaF₃(en)", "eV": {"r²SCAN+rVV10": 6.72, "HSE06-D3(BJ)": 6.07, "rev-vdW-DF2": 5.54, "RPBE": 3.09, "ωB97M-V": 6.51}, "agreement": "The 4 methods with dispersion agree on the sign, and span 1.18 eV, or 18% of r²SCAN+rVV10's value. RPBE, without dispersion, has the same sign as r²SCAN+rVV10."}, {"quantity": "energy for the atom to leave as its plain halide", "definition": "[the starting surface] → [the surface without its Ga atom and 3 F] + GaF₃", "eV": {"r²SCAN+rVV10": 4.76, "HSE06-D3(BJ)": 4.23, "rev-vdW-DF2": 3.73, "RPBE": 2.28, "ωB97M-V": 4.55}, "agreement": "The 4 methods with dispersion agree on the sign, and span 1.03 eV, or 22% of r²SCAN+rVV10's value. RPBE, without dispersion, has the same sign as r²SCAN+rVV10."}, {"quantity": "energy of the whole removal from this site", "definition": "[the starting surface] + en → [the surface without its Ga atom and 3 F] + GaF₃(en)", "eV": {"r²SCAN+rVV10": 2.59, "HSE06-D3(BJ)": 2.22, "rev-vdW-DF2": 1.83, "RPBE": 0.85, "ωB97M-V": 2.49}, "agreement": "The 4 methods with dispersion agree on the sign, and span 0.76 eV, or 29% of r²SCAN+rVV10's value. RPBE, without dispersion, has the same sign as r²SCAN+rVV10."}, {"quantity": "energy of the vacancy's healing", "definition": "[the surface without its Ga atom and 3 F] → [the surface without its Ga atom and 3 F, with its other metal atoms free to change sites]", "eV": {"r²SCAN+rVV10": -1.06, "HSE06-D3(BJ)": -1.05, "rev-vdW-DF2": -1.06, "RPBE": -1.36, "ωB97M-V": -1.1}, "agreement": "The 4 methods with dispersion agree on the sign, and span 0.05 eV, or 5% of r²SCAN+rVV10's value. RPBE, without dispersion, has the same sign as r²SCAN+rVV10."}, {"quantity": "energy of the whole removal from the bulk crystal", "definition": "[one Ga atom's share of the bulk crystal] + en → GaF₃(en)", "eV": {"r²SCAN+rVV10": 0.76, "HSE06-D3(BJ)": 0.52, "rev-vdW-DF2": 0.32, "RPBE": -0.29, "ωB97M-V": 0.69}, "agreement": "The 4 methods with dispersion agree on the sign, and span 0.44 eV, or 58% of r²SCAN+rVV10's value. RPBE, without dispersion, has the opposite sign to r²SCAN+rVV10."}], "notes": ["With 1 en, 1 of the surface's own F has gone to a new site, and that state's energy includes this, on which the methods can differ much.", "The energies of leaving and removal are to the vacancy at the atom's own site. Adding the energy of healing gives them once its neighbours have moved."], "states": {"about": "All of these are r²SCAN+rVV10's, unless a key names another method. An atom's number is its place in the cell, and a bonded neighbour is any atom within about 1.3 times the sum of the covalent radii. A slab's gap and edges are those of the whole thin slab at its k-points, surface states and underside included, so they aren't the material's own. Where a molecule has no bound empty level, its LUMO is a state of its box. The dipole is the whole cell's, and is positive where its positive end is on top. Numbers differ from state to state. Positions are those of the reacting atom, its ligands and their bonded neighbours, or of the atoms around a vacancy, with the vacuum along +z.", "each": [{"state": "the starting surface", "formula": "Ga₄₈F₁₄₄", "bonded_neighbours_Å": {"Ga44": "F173 1.83, F96 1.84, F172 1.84, F171 1.85, F175 1.85"}, "bonds_that_tie_it_to_the_surface_Å": {"Ga44": [1.83, 1.84, 1.84, 1.85, 1.85]}, "bader_charges_e": {"Ga44": 2.23}, "gap_eV": {"r²SCAN+rVV10": 4.49, "HSE06-D3(BJ)": 6.03}, "band_edges_from_the_vacuum_eV": {"r²SCAN+rVV10": {"highest_filled": -10.25, "lowest_empty": -5.76}, "HSE06-D3(BJ)": {"highest_filled": -11.43, "lowest_empty": -5.4}}, "dipole_e_Å": 0.0, "positions_Å": "Ga44 1.17 7.77 14.68; F96 -0.48 7.32 15.37; F171 2.97 8.10 14.45; F172 1.01 9.45 15.44; F173 0.60 8.18 12.99; F175 1.55 5.98 14.48"}, {"state": "the surface with 1 en on its Ga atom", "formula": "Ga₄₈C₂H₈N₂F₁₄₄", "other_starts_relaxed_by_dft_lie_higher_by_eV": [0.61, 1.21, 1.31], "bonded_neighbours_Å": {"Ga44": "F171 1.88, F96 1.88, F172 1.89, F173 1.90, F175 1.93, N196 2.00"}, "bonds_that_tie_it_to_the_surface_Å": {"Ga44": [1.88, 1.88, 1.89, 1.9, 1.93]}, "ligands'_bonds_to_metal_atoms_Å": ["en: N193–Ga15 1.99, N196–Ga44 2.00"], "rise_from_its_starting_place_Å": 0.17, "bader_charges_e": {"Ga44": 2.16, "N193": -1.16, "N196": -1.16, "sum over the ligands": 0.41}, "gap_eV": {"r²SCAN+rVV10": 4.45, "HSE06-D3(BJ)": 5.92}, "band_edges_from_the_vacuum_eV": {"r²SCAN+rVV10": {"highest_filled": -8.89, "lowest_empty": -4.44}, "HSE06-D3(BJ)": {"highest_filled": -9.99, "lowest_empty": -4.07}}, "dipole_e_Å": 1.47, "positions_Å": "Ga15 -2.24 7.71 15.06; Ga44 1.28 7.73 14.85; F96 -0.49 7.11 15.05; F171 3.04 8.15 14.37; F172 0.88 9.54 15.22; F173 0.74 8.11 13.06; F175 1.66 5.89 14.41; N193 -2.00 8.18 16.98; C194 -0.92 7.49 17.77; C195 0.46 8.15 17.71; N196 1.47 7.48 16.82; H197 -2.88 8.02 17.45; H198 -1.84 9.21 16.99; H199 -1.24 7.50 18.81; H200 -0.86 6.45 17.45; H201 0.88 8.12 18.72; H202 0.39 9.20 17.43; H203 2.41 7.80 17.07; H204 1.43 6.47 16.99"}, {"state": "en", "formula": "C₂H₈N₂", "other_starts_relaxed_by_dft_lie_higher_by_eV": [0.15], "bader_charges_e": {"N4": -1.04}}, {"state": "the surface without its Ga atom and 3 F", "formula": "Ga₄₇F₁₄₁", "other_starts_relaxed_by_dft_lie_higher_by_eV": [0.08, 0.1, 0.12, 0.19], "bonded_neighbours_Å": {"F170": "Ga40 1.77", "F172": "Ga44 1.72", "F95": "Ga15 1.73", "Ga47": "F180 1.72, F158 1.84, F173 1.89, F166 1.92, F76 1.93", "Ga44": "F172 1.72, F168 1.85, F169 1.89, F98 1.91, F171 1.92", "Ga45": "F179 1.72, F140 1.83, F127 1.86, F148 1.94, F167 1.97", "Ga31": "F174 1.86, F138 1.87, F141 1.90, F139 1.91, F137 1.92, F140 1.94"}, "gap_eV": {"r²SCAN+rVV10": 4.33, "HSE06-D3(BJ)": 5.87}, "dipole_e_Å": 0.64, "positions_Å": "Ga31 8.52 7.81 14.83; Ga44 1.09 4.17 14.93; Ga45 5.00 7.67 15.12; Ga47 1.45 11.27 14.92; F95 12.64 7.85 16.36; F170 0.66 8.26 12.97; F172 1.39 5.84 15.25"}, {"state": "GaF₃(en)", "formula": "GaC₂H₈N₂F₃", "bonded_neighbours_Å": {"Ga1": "F4 1.78, F3 1.78, F2 1.79, N8 2.10, N5 2.24"}, "bader_charges_e": {"Ga1": 2.04, "F2": -0.77, "F3": -0.77, "F4": -0.76, "N5": -1.1, "N8": -1.11}, "homo_lumo_gap_eV": {"r²SCAN+rVV10": 6.48, "HSE06-D3(BJ)": 7.07}, "positions_Å": "Ga1 7.05 8.46 7.92; F2 6.10 7.28 6.97; F3 6.80 10.00 7.08; F4 6.63 8.09 9.61; N5 8.76 9.56 8.86; C6 10.00 9.23 8.17; C7 9.99 7.74 7.85; N8 8.73 7.44 7.16; H9 8.77 9.30 9.84; H10 8.50 10.53 8.77; H11 10.02 9.81 7.23; H12 10.90 9.49 8.73; H13 10.86 7.46 7.27; H14 10.00 7.17 8.78; H15 8.46 6.46 7.20; H16 8.76 7.69 6.18"}, {"state": "GaF₃", "formula": "GaF₃", "bonded_neighbours_Å": {"Ga1": "F4 1.72, F2 1.72, F3 1.72"}, "bader_charges_e": {"Ga1": 2.07, "F4": -0.69}}, {"state": "the surface without its Ga atom and 3 F, with its other metal atoms free to change sites", "formula": "Ga₄₇F₁₄₁", "other_starts_relaxed_by_dft_lie_higher_by_eV": [0.74, 0.94, 0.95, 1.15, 1.26], "bonded_neighbours_Å": {"F172": "Ga45 1.95, Ga44 1.96", "Ga45": "F95 1.85, F170 1.86, F169 1.90, F172 1.95, F97 1.98, F96 1.99", "F169": "Ga45 1.90, Ga47 1.97", "F170": "Ga45 1.86, Ga40 1.89", "F95": "Ga45 1.85, Ga15 1.92", "Ga15": "F174 1.71, F179 1.89, F99 1.90, F177 1.91, F95 1.92", "Ga31": "F139 1.72, F138 1.84, F137 1.90, F166 1.91, F127 2.01", "Ga16": "F102 1.85, F101 1.87, F100 1.89, F177 1.90, F99 1.91, F98 1.93"}, "gap_eV": {"r²SCAN+rVV10": 4.44, "HSE06-D3(BJ)": 5.98}, "dipole_e_Å": 0.3}]}, "run_times": ["r²SCAN+rVV10 relaxation in our DFT code, with the learned potential PET-MAD choosing the steps, 16 runs (188 to 204 atoms): 59 to 515 s each on 16 vCPUs (AMD EPYC, AMD EPYC 9755, Intel Xeon).", "r²SCAN+rVV10 single point in our DFT code, with a search for lower electronic states, 16 runs (188 to 204 atoms): 98 to 325 s each on 16 vCPUs (AMD EPYC, AMD EPYC 9755, Intel Xeon 6975P-C).", "search for low forms with the learned potential PET-MAD and D3(BJ), 5 runs (188 to 204 atoms): 2,200 to 4,671 s each on 16 vCPUs (AMD EPYC, Intel Xeon).", "search for low forms with the learned potential PET-MAD and D3(BJ) (192 atoms): 2,441 s on 32 vCPUs (Intel Xeon).", "rev-vdW-DF2 single point in our DFT code, with a search for lower electronic states, 4 runs (188 to 204 atoms): 71 to 220 s each on 16 vCPUs (AMD EPYC, AMD EPYC 9755).", "RPBE single point in our DFT code, with a search for lower electronic states, 4 runs (188 to 204 atoms): 50 to 176 s each on 16 vCPUs (AMD EPYC, AMD EPYC 9755).", "HSE06-D3(BJ) single point in our DFT code, with a search for lower electronic states, 2 runs (188 to 192 atoms): 20 to 21 s each on one H200.", "ωB97M-V single point in our DFT code, with a search for lower electronic states (192 atoms): 58 s on one H200.", "HSE06-D3(BJ) single point in our DFT code, with a search for lower electronic states, 2 runs (188 to 204 atoms): 21 to 29 s each on one H100.", "ωB97M-V single point in our DFT code, with a search for lower electronic states, 3 runs (188 to 204 atoms): 59 to 84 s each on one H100.", "search for a molecule's low forms with the learned potential OrbMol-v2, 3 runs (4 to 16 atoms): 16 to 37 s each on 8 vCPUs (AMD EPYC).", "r²SCAN+rVV10 relaxation of a molecule in our DFT code, with the learned potential OrbMol-v2 choosing the steps, 4 runs (4 to 16 atoms): 16 to 52 s each on 16 vCPUs (AMD EPYC, Intel Xeon).", "r²SCAN+rVV10 single point of a molecule in our DFT code, with a search for lower electronic states, 4 runs (4 to 16 atoms): 29 to 159 s each on 8 vCPUs (AMD EPYC, Intel Xeon).", "rev-vdW-DF2 single point of a molecule in our DFT code, with a search for lower electronic states, 3 runs (4 to 16 atoms): 20 to 104 s each on 8 vCPUs (AMD EPYC, Intel Xeon).", "RPBE single point of a molecule in our DFT code, with a search for lower electronic states, 3 runs (4 to 16 atoms): 10 to 57 s each on 8 vCPUs (AMD EPYC, Intel Xeon).", "HSE06-D3(BJ) single point of a molecule in our DFT code, with a search for lower electronic states, 2 runs (4 to 12 atoms): 23 to 32 s each on 8 vCPUs (AMD EPYC).", "ωB97M-V single point of a molecule in our DFT code, with a search for lower electronic states, 2 runs (4 to 12 atoms): 61 to 86 s each on 8 vCPUs (AMD EPYC).", "HSE06-D3(BJ) single point of a molecule in our DFT code, with a search for lower electronic states (16 atoms): 11 s on one H100.", "ωB97M-V single point of a molecule in our DFT code, with a search for lower electronic states (16 atoms): 17 s on one H100.", "r²SCAN+rVV10 single point of the bulk crystal in our DFT code, with a search for lower electronic states (8 atoms): 5 s on 16 vCPUs (AMD EPYC).", "rev-vdW-DF2 single point of the bulk crystal in our DFT code, with a search for lower electronic states (8 atoms): 5 s on 16 vCPUs (AMD EPYC).", "RPBE single point of the bulk crystal in our DFT code, with a search for lower electronic states (8 atoms): 4 s on 16 vCPUs (AMD EPYC).", "HSE06-D3(BJ) single point of the bulk crystal in our DFT code, with a search for lower electronic states (8 atoms): 56 s on 16 vCPUs (AMD EPYC).", "ωB97M-V single point of the bulk crystal in our DFT code, with a search for lower electronic states (8 atoms): 18 s on one H200."]}